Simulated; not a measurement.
{"material": "TiGe₂ on β-Ga₂O₃(010)", "family": "contacts to zinc oxide and gallium oxide", "design": {"semiconductor": "beta-Ga2O3", "face": "(010)", "contact": "TiGe2"}, "name": "TiGe₂ on β-Ga₂O₃(010)", "semiconductor": "beta-Ga2O3", "semiconductor_face": "(010)", "contact": "TiGe2", "contact_structure": "C54", "contact_space_group": "Fddd", "spin": "none, so any magnetic order is left out", "terminating_element": null, "segregated_element": null, "method": "Periodic cells of alternating semiconductor and contact, each with two interfaces and its own orientation of the contact, which takes the strain. The learned potential PET-MAD chose each cell's endings and arrangement. The DFT code then relaxed all but the semiconductor's middle in r²SCAN (PAW, 480 eV). A barrier joins r²SCAN's Fermi level to the bulk's HSE06 band edges through the electrostatic potential in that middle. It and the interface energy are means of the cell's two interfaces. The interface energy is against the bulk semiconductor and the strained contact, whose strain energy is the learned potential's, at the chemical potentials given, which are in the middle of any range that is left free, and against the pure element for any added atoms. That with no reservoir has each cell at the potentials that favour it least, of those that the two crystals allow. A relaxation has settled once its forces are under 0.12 eV/Å and the next step promises under 0.03 eV, or once they are under 0.35 eV/Å and two steps have gained under 0.03 eV.", "check_against_measurements": {"summary": "This method failed its comparison with measurements on such contacts. Against published electron barriers of 28 contacts on ZnO and β-Ga₂O₃, it was 0.57 eV off (root mean square), and 0.28 eV too low on average. The difference between two contacts was 0.75 eV off, which is worse than the 0.25 eV of predicting none, as it makes barriers vary with the metal far more than measured ones do. Compounds and interface energies are unchecked. That comparison came before the search was made to favour stoichiometric faces, and a rerun of most of its cases was still worse than predicting none. The calculated gaps of ZnO and β-Ga₂O₃ are only 2.50 and 4.19 eV, against a measured 3.35 (as quoted in Allen's thesis, University of Canterbury, 2008) and 4.88 (as quoted by Mock et al., Physical Review B 96, 245205, 2017), so hole barriers are probably too low. So these values are this method's, and aren't known to be a real contact's.", "properties": {}}, "notes": ["every interface is clean and at 0 K; the search lets the outer 3 to 4 Å of each crystal mix, which for a reactive metal can take up most or all of the contact, as that may be only 11 Å thick", "the search is short and can miss the lowest arrangement, and the barriers have no image lowering or band bending", "the k-mesh is shifted to leave out the zone's centre, so states at a band's very edge aren't sampled; a negative barrier means that the Fermi level lies in the band, and its size is rough", "in choosing the cells, any more or less O than a stoichiometric face has was priced at whichever end of the semiconductor's range of chemical potentials favours it least"], "caution": "Some of these results are doubtful; see the notes after them.", "electron_barrier_eV": 0.12, "hole_barrier_eV": 4.07, "hse06_band_gap_eV": 4.19, "interface_energy_J_per_m2": -0.16, "interface_energy_with_no_reservoir_J_per_m2": 0.83, "values_are": "means over the cells", "cells_without_a_result": 0, "barrier_standard_error_eV": 0.27, "barrier_standard_error_is": "from the 0.27 eV by which such a contact's cells usually scatter", "chemical_potentials_against_the_elements_eV": {"Ga": -2.61, "O": -1.74, "Ti": -0.6, "Ge": -0.3}, "cells": [{"contact_face": "(111)", "contact_strains_percent": [-0.1, -5.4], "area_angstrom2": 69.1, "formula": "Ga53Ge36O82Ti25", "electron_barrier_eV": 0.12, "hole_barrier_eV": 4.07, "interface_energy_J_per_m2": -0.16, "rough_electron_barriers_at_the_semiconductors_upper_and_lower_faces_from_the_field_in_its_middle_eV": [0.02, 0.22], "depth_of_the_deepest_atom_whose_bonding_differs_from_the_bulks_angstrom": 4.7, "k_mesh": [6, 2, 1], "largest_force_eV_per_angstrom": 0.065, "relaxation_settled": true, "thickest_mixed_layer_angstrom": 0.8, "contact_atoms": 61, "contact_atoms_over_3.6_angstrom_from_the_semiconductors": 32, "structure_from_the_learned_potential": {"lattice_angstrom": [[5.808, 0.0, 0.0], [2.884, 11.902, 0.0], [-1.33, 3.185, 34.423]], "species": ["Ge", "Ge", "Ge", "Ge", "Ge", "Ge", "Ge", "Ge", "Ge", "Ti", "Ti", "Ti", "Ti", "Ti", "Ga", "O", "O", "O", "O", "O", "O", "Ga", "Ti", "Ga", "O", "O", "Ga", "Ga", "Ga", "O", "O", "O", "O", "Ga", "O", "Ga", "O", "O", "O", "O", "Ga", "O", "Ga", "Ga", "Ga", "Ga", "Ga", "Ga", "O", "O", "O", "O", "O", "O", "Ga", "Ga", "Ga", "Ga", "O", "O", "O", "O", "O", "O", "Ga", "Ga", "Ga", "Ga", "O", "O", "O", "O", "O", "O", "Ga", "Ga", "Ga", "Ga", "O", "O", "O", "O", "O", "O", "Ga", "Ga", "Ga", "Ga", "O", "O", "O", "O", "O", "O", "Ga", "Ga", "Ga", "Ga", "O", "O", "O", "O", "O", "O", "Ga", "Ga", "Ga", "Ga", "O", "O", "O", "O", "O", "O", "Ga", "Ga", "Ga", "Ga", "O", "O", "O", "O", "O", "O", "Ga", "Ga", "Ga", "Ga", "O", "O", "O", "O", "O", "O", "O", "O", "Ga", "Ga", "O", "Ga", "O", "O", "Ga", "O", "Ti", "O", "O", "Ga", "O", "Ga", "O", "Ti", "Ti", "Ti", "Ti", "Ti", "Ti", "Ge", "Ge", "Ge", "Ge", "Ge", "Ge", "Ge", "Ge", "Ge", "Ge", "Ge", "Ge", "Ti", "Ti", "Ti", "Ti", "Ti", "Ti", "Ge", "Ge", "Ge", "Ge", "Ge", "Ge", "Ge", "Ge", "Ge", "Ge", "Ge", "Ge", "Ti", "Ti", "Ti", "Ti", "Ti", "Ti", "Ge", "Ge", "Ge"], "cartesian_positions_angstrom": [[6.624, 3.644, -14.415], [3.75, 7.591, -14.301], [6.595, 11.612, -14.296], [4.587, 5.121, -13.962], [1.469, 1.247, -13.9], [7.42, 9.18, -13.888], [1.984, 6.017, -13.173], [4.792, 9.935, -13.073], [4.665, 1.979, -13.026], [2.629, 3.52, -12.605], [5.708, 7.499, -12.456], [8.555, 11.477, -12.463], [2.687, 0.388, -11.92], [2.878, 8.248, -11.82], [5.036, 5.076, -11.476], [6.649, 4.005, -11.006], [4.382, 7.824, -10.814], [3.412, 4.299, -10.802], [4.08, 11.72, -10.772], [7.042, 7.684, -10.735], [4.16, 0.056, -10.668], [1.268, 2.147, -10.645], [1.672, 5.722, -10.642], [7.277, 10.005, -10.548], [5.82, 9.756, -9.276], [5.86, 5.883, -9.259], [4.251, 10.777, -9.182], [5.566, 7.783, -9.182], [4.345, 1.085, -9.125], [5.945, 1.968, -9.143], [2.788, 2.132, -9.085], [2.651, 9.909, -9.032], [2.746, 5.924, -9.05], [3.123, 4.039, -8.9], [4.385, 11.833, -7.676], [5.882, 4.935, -7.666], [4.449, 7.889, -7.646], [4.286, 0.038, -7.622], [7.033, 8.024, -7.634], [1.609, 3.872, -7.606], [2.814, 7.072, -7.616], [4.318, 3.973, -7.521], [1.373, 1.869, -7.577], [7.291, 9.997, -7.521], [4.326, 10.85, -6.088], [4.345, 1.072, -6.071], [2.983, 4.084, -6.016], [5.684, 7.824, -6.072], [2.731, 9.939, -6.077], [5.969, 1.925, -6.102], [5.899, 9.84, -6.115], [2.77, 2.068, -6.102], [2.849, 6.011, -6.102], [5.864, 5.904, -6.105], [5.802, 4.873, -4.557], [2.89, 7.029, -4.557], [7.328, 10.013, -4.557], [1.364, 1.888, -4.557], [4.192, 3.996, -4.557], [4.5, 7.906, -4.557], [1.58, 3.888, -4.557], [7.111, 8.013, -4.557], [4.309, 0.045, -4.557], [4.382, 11.857, -4.557], [4.339, 10.824, -3.038], [4.352, 1.078, -3.038], [2.982, 4.062, -3.038], [5.709, 7.839, -3.038], [2.729, 9.947, -3.038], [5.962, 1.955, -3.038], [5.926, 9.839, -3.038], [2.766, 2.062, -3.038], [2.847, 5.996, -3.038], [5.844, 5.906, -3.038], [5.802, 4.873, -1.519], [2.89, 7.029, -1.519], [7.328, 10.013, -1.519], [1.364, 1.888, -1.519], [4.192, 3.996, -1.519], [4.5, 7.906, -1.519], [1.58, 3.888, -1.519], [7.111, 8.013, -1.519], [4.309, 0.045, -1.519], [4.382, 11.857, -1.519], [4.339, 10.824, 0.0], [4.352, 1.078, 0.0], [2.982, 4.062, 0.0], [5.709, 7.839, 0.0], [2.729, 9.947, 0.0], [5.962, 1.955, 0.0], [5.926, 9.839, 0.0], [2.766, 2.062, 0.0], [2.847, 5.996, 0.0], [5.844, 5.906, 0.0], [5.802, 4.873, 1.519], [2.89, 7.029, 1.519], [7.328, 10.013, 1.519], [1.364, 1.888, 1.519], [4.192, 3.996, 1.519], [4.5, 7.906, 1.519], [1.58, 3.888, 1.519], [7.111, 8.013, 1.519], [4.309, 0.045, 1.519], [4.382, 11.857, 1.519], [4.339, 10.824, 3.038], [4.352, 1.078, 3.038], [2.982, 4.062, 3.038], [5.709, 7.839, 3.038], [2.729, 9.947, 3.038], [5.962, 1.955, 3.038], [5.926, 9.839, 3.038], [2.766, 2.062, 3.038], [2.847, 5.996, 3.038], [5.844, 5.906, 3.038], [5.802, 4.873, 4.557], [2.89, 7.029, 4.557], [7.328, 10.013, 4.557], [1.364, 1.888, 4.557], [4.192, 3.996, 4.557], [4.5, 7.906, 4.557], [1.58, 3.888, 4.557], [7.111, 8.013, 4.557], [4.309, 0.045, 4.557], [4.382, 11.857, 4.557], [4.242, 10.818, 6.056], [4.302, 1.037, 6.166], [2.984, 4.082, 6.016], [5.835, 7.795, 5.924], [2.616, 9.982, 6.131], [5.9, 1.936, 6.045], [5.786, 9.764, 6.132], [2.735, 2.081, 6.082], [2.852, 6.024, 6.174], [5.768, 5.923, 6.09], [7.079, 8.0, 7.447], [4.247, 3.875, 7.449], [1.319, 1.941, 7.483], [7.115, 10.084, 7.579], [4.396, 11.902, 7.505], [5.702, 5.018, 7.738], [1.453, 3.848, 7.721], [4.191, 0.095, 7.793], [2.54, 6.536, 7.972], [4.145, 7.375, 8.786], [6.07, 7.518, 9.036], [2.571, 10.049, 9.088], [5.826, 9.493, 9.067], [3.278, 3.907, 9.053], [5.974, 1.472, 9.092], [3.73, 11.548, 9.148], [2.625, 2.066, 9.159], [4.158, 1.079, 9.692], [1.211, 5.146, 9.933], [4.038, 8.995, 10.054], [7.043, 9.812, 10.752], [4.177, 5.926, 10.685], [1.285, 1.941, 10.801], [2.048, 7.396, 11.052], [5.112, 3.511, 10.964], [5.129, 11.445, 11.134], [5.296, 8.112, 12.013], [5.248, 0.232, 11.985], [2.403, 4.241, 12.001], [3.213, 9.724, 12.478], [3.29, 1.857, 12.431], [6.1, 5.726, 12.47], [3.2, 6.63, 13.427], [6.141, 10.59, 13.47], [6.147, 2.685, 13.363], [7.112, 8.25, 13.818], [1.335, 0.328, 13.763], [4.218, 4.292, 13.812], [1.326, 5.062, 14.734], [4.227, 9.043, 14.748], [4.261, 1.104, 14.675], [5.208, 6.691, 15.077], [8.133, 10.676, 15.086], [2.321, 2.709, 15.063], [2.335, 7.485, 16.063], [5.25, 11.473, 16.056], [5.252, 3.533, 16.05], [3.223, 5.078, 16.436], [6.131, 9.051, 16.457], [0.339, 1.134, 16.434], [6.144, 5.882, 17.44], [3.252, 9.862, 17.412], [3.269, 1.909, 17.431], [4.225, 7.519, 17.807], [7.162, 11.489, 17.792], [1.358, 3.535, 17.758], [4.23, 4.304, 18.664], [7.187, 8.308, 18.7], [1.381, 0.35, 18.689], [2.347, 5.94, 19.102], [5.263, 9.934, 19.072], [5.29, 1.981, 19.073]]}, "structure_relaxed_in_r2scan": {"lattice_angstrom": [[5.808, 0.0, 0.0], [2.884, 11.902, 0.0], [-1.293, 3.013, 34.329]], "species": ["Ge", "Ge", "Ge", "Ge", "Ge", "Ge", "Ge", "Ge", "Ge", "Ti", "Ti", "Ti", "Ti", "Ti", "Ga", "O", "O", "O", "O", "O", "O", "Ga", "Ti", "Ga", "O", "O", "Ga", "Ga", "Ga", "O", "O", "O", "O", "Ga", "O", "Ga", "O", "O", "O", "O", "Ga", "O", "Ga", "Ga", "Ga", "Ga", "Ga", "Ga", "O", "O", "O", "O", "O", "O", "Ga", "Ga", "Ga", "Ga", "O", "O", "O", "O", "O", "O", "Ga", "Ga", "Ga", "Ga", "O", "O", "O", "O", "O", "O", "Ga", "Ga", "Ga", "Ga", "O", "O", "O", "O", "O", "O", "Ga", "Ga", "Ga", "Ga", "O", "O", "O", "O", "O", "O", "Ga", "Ga", "Ga", "Ga", "O", "O", "O", "O", "O", "O", "Ga", "Ga", "Ga", "Ga", "O", "O", "O", "O", "O", "O", "Ga", "Ga", "Ga", "Ga", "O", "O", "O", "O", "O", "O", "Ga", "Ga", "Ga", "Ga", "O", "O", "O", "O", "O", "O", "O", "O", "Ga", "Ga", "O", "Ga", "O", "O", "Ga", "O", "Ti", "O", "O", "Ga", "O", "Ga", "O", "Ti", "Ti", "Ti", "Ti", "Ti", "Ti", "Ge", "Ge", "Ge", "Ge", "Ge", "Ge", "Ge", "Ge", "Ge", "Ge", "Ge", "Ge", "Ti", "Ti", "Ti", "Ti", "Ti", "Ti", "Ge", "Ge", "Ge", "Ge", "Ge", "Ge", "Ge", "Ge", "Ge", "Ge", "Ge", "Ge", "Ti", "Ti", "Ti", "Ti", "Ti", "Ti", "Ge", "Ge", "Ge"], "cartesian_positions_angstrom": [[6.592, 3.642, -14.345], [3.736, 7.618, -14.292], [6.612, 11.603, -14.267], [4.581, 5.177, -13.902], [1.618, 1.237, -13.948], [7.45, 9.161, -13.883], [1.935, 6.036, -13.158], [4.738, 9.969, -13.078], [4.688, 2.035, -12.927], [2.632, 3.59, -12.541], [5.687, 7.547, -12.453], [8.562, 11.575, -12.459], [2.661, 0.368, -11.863], [2.897, 8.223, -11.792], [5.058, 5.149, -11.404], [6.676, 4.032, -10.959], [4.398, 7.84, -10.767], [3.459, 4.334, -10.771], [4.097, 11.706, -10.731], [7.04, 7.694, -10.674], [4.17, 0.014, -10.642], [0.856, 2.121, -10.935], [1.685, 5.775, -10.627], [7.356, 9.981, -10.511], [5.871, 9.757, -9.213], [5.818, 5.89, -9.241], [4.288, 10.761, -9.168], [5.559, 7.787, -9.196], [4.311, 1.062, -9.111], [5.898, 1.967, -9.177], [2.8, 2.112, -9.029], [2.7, 9.886, -8.978], [2.697, 5.883, -8.997], [3.099, 3.99, -8.918], [4.386, 11.837, -7.667], [5.87, 4.934, -7.67], [4.453, 7.873, -7.626], [4.291, 0.016, -7.598], [7.048, 8.014, -7.577], [1.589, 3.862, -7.576], [2.82, 7.046, -7.604], [4.295, 3.992, -7.512], [1.361, 1.872, -7.655], [7.298, 9.981, -7.52], [4.325, 10.858, -6.1], [4.349, 1.076, -6.082], [2.984, 4.066, -6.041], [5.683, 7.821, -6.093], [2.733, 9.947, -6.049], [5.986, 1.901, -6.108], [5.898, 9.843, -6.084], [2.773, 2.062, -6.065], [2.85, 5.996, -6.073], [5.858, 5.902, -6.091], [5.802, 4.873, -4.557], [2.89, 7.029, -4.557], [7.328, 10.013, -4.557], [1.364, 1.888, -4.557], [4.192, 3.996, -4.557], [4.5, 7.906, -4.557], [1.58, 3.888, -4.557], [7.111, 8.013, -4.557], [4.309, 0.045, -4.557], [4.382, 11.857, -4.557], [4.339, 10.824, -3.038], [4.352, 1.078, -3.038], [2.982, 4.062, -3.038], [5.709, 7.839, -3.038], [2.729, 9.947, -3.038], [5.962, 1.955, -3.038], [5.926, 9.839, -3.038], [2.766, 2.062, -3.038], [2.847, 5.996, -3.038], [5.844, 5.906, -3.038], [5.802, 4.873, -1.519], [2.89, 7.029, -1.519], [7.328, 10.013, -1.519], [1.364, 1.888, -1.519], [4.192, 3.996, -1.519], [4.5, 7.906, -1.519], [1.58, 3.888, -1.519], [7.111, 8.013, -1.519], [4.309, 0.045, -1.519], [4.382, 11.857, -1.519], [4.339, 10.824, 0.0], [4.352, 1.078, 0.0], [2.982, 4.062, 0.0], [5.709, 7.839, 0.0], [2.729, 9.947, 0.0], [5.962, 1.955, 0.0], [5.926, 9.839, 0.0], [2.766, 2.062, 0.0], [2.847, 5.996, 0.0], [5.844, 5.906, 0.0], [5.802, 4.873, 1.519], [2.89, 7.029, 1.519], [7.328, 10.013, 1.519], [1.364, 1.888, 1.519], [4.192, 3.996, 1.519], [4.5, 7.906, 1.519], [1.58, 3.888, 1.519], [7.111, 8.013, 1.519], [4.309, 0.045, 1.519], [4.382, 11.857, 1.519], [4.339, 10.824, 3.038], [4.352, 1.078, 3.038], [2.982, 4.062, 3.038], [5.709, 7.839, 3.038], [2.729, 9.947, 3.038], [5.962, 1.955, 3.038], [5.926, 9.839, 3.038], [2.766, 2.062, 3.038], [2.847, 5.996, 3.038], [5.844, 5.906, 3.038], [5.802, 4.873, 4.557], [2.89, 7.029, 4.557], [7.328, 10.013, 4.557], [1.364, 1.888, 4.557], [4.192, 3.996, 4.557], [4.5, 7.906, 4.557], [1.58, 3.888, 4.557], [7.111, 8.013, 4.557], [4.309, 0.045, 4.557], [4.382, 11.857, 4.557], [4.241, 10.838, 6.075], [4.313, 1.026, 6.185], [2.97, 4.077, 6.06], [5.84, 7.813, 5.941], [2.625, 9.985, 6.11], [5.916, 1.909, 6.026], [5.789, 9.784, 6.094], [2.749, 2.064, 6.052], [2.876, 6.032, 6.155], [5.772, 5.949, 6.055], [7.076, 8.018, 7.436], [4.277, 3.893, 7.449], [1.338, 1.959, 7.484], [7.11, 10.085, 7.582], [4.404, 11.909, 7.518], [5.75, 5.039, 7.708], [1.471, 3.873, 7.549], [4.219, 0.086, 7.786], [2.563, 6.53, 7.973], [4.154, 7.428, 8.771], [6.109, 7.513, 9.066], [2.594, 10.037, 9.067], [5.858, 9.515, 9.074], [3.42, 3.925, 9.125], [5.995, 1.529, 9.07], [3.712, 11.589, 9.176], [2.614, 2.141, 9.135], [4.176, 1.199, 9.739], [1.27, 5.155, 9.919], [4.039, 9.043, 10.005], [7.044, 9.835, 10.711], [4.205, 5.96, 10.713], [1.294, 1.972, 10.772], [2.081, 7.406, 11.061], [5.112, 3.529, 11.028], [5.134, 11.45, 11.182], [5.275, 8.17, 12.008], [5.244, 0.28, 11.969], [2.375, 4.25, 12.022], [3.204, 9.776, 12.456], [3.296, 1.869, 12.422], [6.14, 5.795, 12.448], [3.245, 6.646, 13.395], [6.168, 10.6, 13.487], [6.174, 2.681, 13.381], [7.124, 8.23, 13.783], [1.335, 0.295, 13.743], [4.241, 4.289, 13.785], [1.353, 5.041, 14.701], [4.245, 9.014, 14.694], [4.277, 1.087, 14.668], [5.227, 6.657, 15.074], [8.149, 10.647, 15.096], [2.34, 2.687, 15.083], [2.361, 7.43, 16.023], [5.256, 11.428, 16.042], [5.276, 3.481, 16.027], [3.27, 5.034, 16.409], [6.163, 9.012, 16.413], [0.366, 1.078, 16.411], [6.188, 5.824, 17.378], [3.29, 9.796, 17.372], [3.302, 1.852, 17.389], [4.263, 7.441, 17.762], [7.185, 11.418, 17.76], [1.392, 3.469, 17.746], [4.268, 4.258, 18.679], [7.221, 8.224, 18.633], [1.405, 0.265, 18.639], [2.359, 5.863, 19.054], [5.271, 9.816, 19.039], [5.298, 1.885, 19.039]]}}], "notes_on_the_results": {"notes": ["in cell 1 one or more of the contact's atoms have at least four O neighbours, as in their oxide, which the mixed layer's thickness can miss; the barrier is that of this reacted interface", "at electron barriers under 0.31 eV the Fermi level is inside r²SCAN's own conduction band, whose electrons may hold the barrier up", "a negative interface energy may mean that the two crystals gain by reacting, or may come from where a free chemical potential was put in its range. The barrier is that of the arrangements found, and another search could give a different one", "the search could add or remove atoms at the chemical potentials given, as if from a reservoir, and the interface energy includes what that gained; had the two crystals been their only source, with pure elements left over, the same cells would give 0.83 J/m², or less if those elements reacted in turn", "the valence edge is the highest level on the k-mesh, without spin–orbit coupling, so the gap and the hole barrier may be a little over this method's converged values"]}, "run_times": ["structure search with the learned potential PET-MAD (196 atoms): 1,058 s on 16 vCPUs (AMD EPYC).", "r²SCAN relaxation (196 atoms): 426 s on 16 vCPUs (AMD EPYC).", "r²SCAN single point (196 atoms): 908 s on 16 vCPUs (AMD EPYC)."]}